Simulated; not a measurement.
{"material": "Zr₂Ag on AlN(10-10)", "family": "contacts to nitride semiconductors", "design": {"semiconductor": "AlN", "face": "(10-10)", "contact": "Zr2Ag"}, "name": "Zr₂Ag on AlN(10-10)", "semiconductor": "AlN", "semiconductor_face": "(10-10)", "contact": "Zr2Ag", "contact_structure": "relaxed from COD 1509570", "contact_space_group": "I4/mmm", "spin": "none, so any magnetic order is left out", "terminating_element": null, "segregated_element": null, "method": "Periodic cells of alternating semiconductor and contact, each with two interfaces and its own orientation of the contact, which takes the strain. The learned potential PET-MAD chose each cell's endings and arrangement. Our DFT code then relaxed all but the semiconductor's middle in r²SCAN (PAW, 480 eV). A barrier joins r²SCAN's Fermi level to the bulk's HSE06 band edges through the electrostatic potential in that middle, with spin–orbit coupling in the valence edge. It and the interface energy are means of the cell's two interfaces. The interface energy is against the bulk semiconductor and the strained contact, whose strain energy is the learned potential's, at the chemical potentials given, which are in the middle of any range that is left free, and against the pure element for any added atoms. That with no reservoir has each cell at the potentials that favour it least, of those that the two crystals allow. A relaxation has settled once its forces are under 0.12 eV/Å and the next step promises under 0.03 eV, or once they are under 0.35 eV/Å and two steps have gained under 0.03 eV.", "check_against_measurements": {"summary": "This method failed its comparison with measurements on such contacts. Against published electron barriers of 13 contacts on GaN and AlN, it was 1.16 eV off (root mean square), though studies of n-type and p-type layers differ by more than that among themselves. Within one study, the difference between two contacts was 1.00 eV off, which is worse than the 0.42 eV of predicting none. AlGaN₂, BN, most compounds and interface energies are unchecked. That comparison came before the search was made to favour stoichiometric faces, and a rerun of most of its cases was still worse than predicting none. The calculated gaps of GaN and AlN are 3.15 and 5.61 eV, against a measured 3.43 (Liu et al., MRS Proceedings) and 6.02 (Physical Review B 82, 075208, 2010). So these values are this method's, and aren't known to be a real contact's.", "properties": {}}, "notes": ["every interface is clean and at 0 K; the search lets the outer 3 to 4 Å of each crystal mix, which for a reactive metal can take up most or all of the contact, as that may be only 11 Å thick", "the search is short and can miss the lowest arrangement, and the barriers have no image lowering or band bending", "the k-mesh is shifted to leave out the zone's centre, so states at a band's very edge aren't sampled; a negative barrier means that the Fermi level lies in the band, and its size is rough", "VASP supplied the band edges' small steps from the k-mesh to the true extrema, and the spin–orbit shift", "in choosing the cells, any more or less N than a stoichiometric face has was priced at whichever end of the semiconductor's range of chemical potentials favours it least"], "caution": "Some of these results are doubtful; see the notes after them.", "electron_barrier_eV": 2.3, "hole_barrier_eV": 3.31, "hse06_band_gap_eV": 5.61, "interface_energy_J_per_m2": 1.43, "interface_energy_with_no_reservoir_J_per_m2": 1.67, "values_are": "means over the cells", "cells_without_a_result": 0, "barrier_standard_error_eV": 0.16, "barrier_standard_error_is": "from the 0.27 eV by which such a contact's cells usually scatter", "chemical_potentials_against_the_elements_eV": {"Al": -1.63, "N": -1.63, "Zr": -0.08, "Ag": -0.16}, "cells": [{"contact_face": "(001)", "contact_strains_percent": [1.7, -4.7], "area_angstrom2": 61.8, "formula": "Ag18Al78N80Zr36", "electron_barrier_eV": 2.32, "hole_barrier_eV": 3.28, "interface_energy_J_per_m2": 0.99, "k_mesh": [4, 4, 1], "largest_force_eV_per_angstrom": 0.118, "relaxation_settled": true, "thickest_mixed_layer_angstrom": 0.0, "contact_atoms": 54, "contact_atoms_over_3.6_angstrom_from_the_semiconductors": 36, "structure_from_the_learned_potential": {"lattice_angstrom": [[6.212, 0.0, 0.0], [0.0, 9.947, 0.0], [-1.547, -2.983, 45.247]], "species": ["Ag", "Ag", "Ag", "Ag", "Ag", "Ag", "Zr", "Zr", "Zr", "Zr", "Zr", "Zr", "Al", "Al", "N", "N", "N", "N", "Al", "Al", "N", "N", "Al", "Al", "Al", "Al", "N", "N", "N", "N", "Al", "Al", "N", "N", "Al", "Al", "N", "N", "Al", "Al", "Al", "Al", "N", "N", "N", "N", "Al", "Al", "N", "N", "Al", "Al", "Al", "N", "Al", "N", "Al", "N", "Al", "N", "Al", "N", "Al", "N", "Al", "N", "Al", "N", "Al", "N", "Al", "N", "Al", "N", "Al", "N", "Al", "N", "Al", "N", "Al", "N", "Al", "N", "Al", "N", "Al", "N", "Al", "N", "Al", "N", "Al", "N", "Al", "N", "Al", "N", "Al", "N", "Al", "N", "Al", "N", "Al", "N", "Al", "N", "Al", "N", "Al", "N", "Al", "N", "Al", "N", "Al", "N", "Al", "N", "Al", "N", "Al", "N", "Al", "N", "Al", "N", "Al", "N", "Al", "N", "Al", "Al", "Al", "Al", "N", "N", "N", "N", "N", "N", "Al", "Al", "Al", "Al", "N", "N", "Al", "Al", "N", "N", "Al", "Al", "N", "N", "N", "N", "Al", "Al", "Al", "Al", "N", "N", "Al", "Al", "N", "N", "N", "N", "Zr", "Zr", "Zr", "Zr", "Zr", "Zr", "Ag", "Ag", "Ag", "Ag", "Ag", "Ag", "Zr", "Zr", "Zr", "Zr", "Zr", "Zr", "Zr", "Zr", "Zr", "Zr", "Zr", "Zr", "Ag", "Ag", "Ag", "Ag", "Ag", "Ag", "Zr", "Zr", "Zr", "Zr", "Zr", "Zr", "Zr", "Zr", "Zr", "Zr", "Zr", "Zr"], "cartesian_positions_angstrom": [[-0.0, 5.831, -16.806], [3.106, 5.831, -16.806], [3.105, 9.982, -16.802], [-0.001, 9.982, -16.802], [6.212, 2.947, -16.357], [3.106, 2.947, -16.357], [4.664, 7.909, -15.505], [1.558, 7.909, -15.505], [1.55, 1.04, -14.378], [4.656, 1.04, -14.378], [1.554, 4.886, -14.362], [4.66, 4.886, -14.362], [3.106, 7.23, -13.126], [0.0, 7.23, -13.126], [-0.003, 0.895, -13.035], [3.103, 0.895, -13.035], [3.105, 5.194, -12.958], [-0.001, 5.194, -12.958], [3.106, 2.894, -12.875], [0.0, 2.894, -12.875], [-0.001, 8.04, -11.365], [3.105, 8.04, -11.365], [3.104, 9.982, -11.324], [-0.002, 9.982, -11.324], [3.105, 4.97, -11.082], [-0.001, 4.97, -11.082], [-0.001, 3.103, -11.029], [3.105, 3.103, -11.029], [1.551, 0.56, -10.375], [4.657, 0.56, -10.375], [4.658, 7.502, -10.376], [1.552, 7.502, -10.376], [4.658, 5.612, -10.282], [1.552, 5.612, -10.282], [1.551, 2.457, -10.231], [4.657, 2.457, -10.231], [4.658, 8.06, -8.577], [1.552, 8.06, -8.577], [1.552, 9.946, -8.542], [4.658, 9.946, -8.542], [1.552, 4.987, -8.477], [4.658, 4.987, -8.477], [1.552, 3.082, -8.472], [4.658, 3.082, -8.472], [3.105, 0.591, -7.647], [6.21, 0.591, -7.647], [3.106, 7.478, -7.644], [-0.0, 7.478, -7.644], [-0.001, 5.581, -7.613], [3.105, 5.581, -7.613], [6.211, 2.491, -7.589], [3.105, 2.491, -7.589], [3.106, 0.011, -5.831], [3.106, 8.061, -5.85], [3.106, 4.989, -5.814], [3.106, 3.089, -5.818], [6.212, 0.011, -5.831], [6.212, 8.06, -5.85], [6.212, 4.989, -5.814], [6.212, 3.089, -5.818], [1.553, 7.475, -4.931], [1.553, 5.576, -4.931], [1.553, 2.501, -4.931], [1.553, 0.602, -4.931], [4.659, 7.475, -4.931], [4.659, 5.576, -4.931], [4.659, 2.501, -4.931], [4.659, 0.602, -4.931], [4.659, 0.014, -3.138], [4.659, 8.062, -3.138], [4.659, 4.988, -3.138], [4.659, 3.089, -3.138], [1.553, 0.014, -3.138], [1.553, 8.062, -3.138], [1.553, 4.988, -3.138], [1.553, 3.089, -3.138], [3.106, 7.475, -2.242], [3.106, 5.576, -2.242], [3.106, 2.501, -2.242], [3.106, 0.602, -2.242], [6.212, 7.475, -2.242], [6.212, 5.576, -2.242], [6.212, 2.501, -2.242], [6.212, 0.602, -2.242], [6.212, 0.014, -0.448], [6.212, 8.062, -0.448], [6.212, 4.988, -0.448], [6.212, 3.089, -0.448], [3.106, 0.014, -0.448], [3.106, 8.062, -0.448], [3.106, 4.988, -0.448], [3.106, 3.089, -0.448], [4.659, 7.475, 0.448], [4.659, 5.576, 0.448], [4.659, 2.501, 0.448], [4.659, 0.602, 0.448], [1.553, 7.475, 0.448], [1.553, 5.576, 0.448], [1.553, 2.501, 0.448], [1.553, 0.602, 0.448], [1.553, 0.014, 2.242], [1.553, 8.062, 2.242], [1.553, 4.988, 2.242], [1.553, 3.089, 2.242], [4.659, 0.014, 2.242], [4.659, 8.062, 2.242], [4.659, 4.988, 2.242], [4.659, 3.089, 2.242], [6.212, 7.475, 3.138], [6.212, 5.576, 3.138], [6.212, 2.501, 3.138], [6.212, 0.602, 3.138], [3.106, 7.475, 3.138], [3.106, 5.576, 3.138], [3.106, 2.501, 3.138], [3.106, 0.602, 3.138], [3.106, 0.014, 4.931], [3.106, 8.062, 4.931], [3.106, 4.988, 4.931], [3.106, 3.089, 4.931], [6.212, 0.014, 4.931], [6.212, 8.062, 4.931], [6.212, 4.988, 4.931], [6.212, 3.089, 4.931], [1.553, 7.473, 5.819], [1.553, 5.575, 5.841], [1.553, 2.503, 5.822], [1.553, 0.605, 5.831], [4.659, 7.473, 5.819], [4.658, 5.575, 5.841], [4.659, 2.503, 5.822], [4.658, 0.605, 5.831], [4.66, 9.96, 7.605], [1.554, 9.96, 7.605], [1.554, 4.984, 7.623], [4.66, 4.984, 7.623], [1.554, 8.059, 7.627], [4.66, 8.059, 7.627], [1.554, 3.089, 7.635], [4.66, 3.089, 7.635], [3.106, 0.602, 8.51], [6.212, 0.602, 8.51], [0.001, 7.466, 8.5], [3.107, 7.466, 8.5], [3.107, 2.497, 8.512], [0.001, 2.497, 8.512], [6.212, 5.569, 8.543], [3.106, 5.569, 8.543], [3.108, 9.957, 10.276], [0.002, 9.957, 10.276], [0.002, 8.062, 10.315], [3.108, 8.062, 10.315], [0.003, 4.974, 10.322], [3.109, 4.975, 10.322], [0.002, 3.082, 10.34], [3.108, 3.082, 10.34], [1.554, 0.592, 11.169], [4.66, 0.592, 11.169], [1.556, 7.475, 11.179], [4.661, 7.475, 11.179], [1.555, 2.501, 11.229], [4.661, 2.501, 11.229], [1.555, 5.583, 11.232], [4.661, 5.583, 11.232], [1.557, 9.933, 12.938], [4.663, 9.933, 12.938], [1.556, 7.952, 13.015], [4.662, 7.952, 13.015], [1.552, 3.05, 13.071], [4.658, 3.05, 13.071], [1.555, 5.24, 13.337], [4.661, 5.24, 13.337], [3.107, 2.208, 14.214], [6.212, 2.208, 14.214], [3.11, 8.025, 14.429], [0.004, 8.025, 14.429], [1.555, 0.194, 15.975], [4.661, 0.194, 15.975], [1.555, 6.228, 16.184], [4.661, 6.228, 16.183], [4.661, 3.369, 16.428], [1.555, 3.37, 16.428], [-0.003, 8.249, 18.041], [0.0, 4.956, 18.387], [-0.001, 1.591, 18.196], [3.103, 8.249, 18.041], [3.106, 4.956, 18.386], [3.105, 1.591, 18.196], [4.659, 9.851, 20.293], [4.66, 6.691, 20.342], [4.659, 3.224, 20.374], [1.553, 9.851, 20.293], [1.554, 6.691, 20.342], [1.553, 3.224, 20.374], [3.107, 1.615, 22.309], [3.108, 8.206, 22.386], [3.109, 4.962, 22.237], [0.001, 1.615, 22.309], [0.003, 8.206, 22.386], [0.003, 4.962, 22.237], [4.661, 9.911, 24.224], [4.662, 6.535, 24.358], [4.66, 3.3, 24.326], [1.555, 9.911, 24.224], [1.556, 6.535, 24.358], [1.554, 3.3, 24.326], [3.108, 1.512, 26.383], [3.11, 8.342, 26.384], [3.108, 4.904, 26.529], [0.002, 1.512, 26.384], [0.004, 8.342, 26.384], [0.002, 4.904, 26.529]]}, "structure_relaxed_in_r2scan": {"lattice_angstrom": [[6.212, 0.0, 0.0], [0.0, 9.947, 0.0], [-1.552, -3.109, 45.286]], "species": ["Ag", "Ag", "Ag", "Ag", "Ag", "Ag", "Zr", "Zr", "Zr", "Zr", "Zr", "Zr", "Al", "Al", "N", "N", "N", "N", "Al", "Al", "N", "N", "Al", "Al", "Al", "Al", "N", "N", "N", "N", "Al", "Al", "N", "N", "Al", "Al", "N", "N", "Al", "Al", "Al", "Al", "N", "N", "N", "N", "Al", "Al", "N", "N", "Al", "Al", "Al", "N", "Al", "N", "Al", "N", "Al", "N", "Al", "N", "Al", "N", "Al", "N", "Al", "N", "Al", "N", "Al", "N", "Al", "N", "Al", "N", "Al", "N", "Al", "N", "Al", "N", "Al", "N", "Al", "N", "Al", "N", "Al", "N", "Al", "N", "Al", "N", "Al", "N", "Al", "N", "Al", "N", "Al", "N", "Al", "N", "Al", "N", "Al", "N", "Al", "N", "Al", "N", "Al", "N", "Al", "N", "Al", "N", "Al", "N", "Al", "N", "Al", "N", "Al", "N", "Al", "N", "Al", "N", "Al", "N", "Al", "Al", "Al", "Al", "N", "N", "N", "N", "N", "N", "Al", "Al", "Al", "Al", "N", "N", "Al", "Al", "N", "N", "Al", "Al", "N", "N", "N", "N", "Al", "Al", "Al", "Al", "N", "N", "Al", "Al", "N", "N", "N", "N", "Zr", "Zr", "Zr", "Zr", "Zr", "Zr", "Ag", "Ag", "Ag", "Ag", "Ag", "Ag", "Zr", "Zr", "Zr", "Zr", "Zr", "Zr", "Zr", "Zr", "Zr", "Zr", "Zr", "Zr", "Ag", "Ag", "Ag", "Ag", "Ag", "Ag", "Zr", "Zr", "Zr", "Zr", "Zr", "Zr", "Zr", "Zr", "Zr", "Zr", "Zr", "Zr"], "cartesian_positions_angstrom": [[0.0, 5.664, -16.696], [3.106, 5.664, -16.696], [3.106, 9.933, -16.897], [-0.0, 9.933, -16.897], [6.211, 2.817, -16.157], [3.105, 2.817, -16.157], [4.658, 7.798, -15.574], [1.552, 7.798, -15.574], [1.552, 0.684, -14.368], [4.658, 0.684, -14.368], [1.553, 4.996, -14.183], [4.659, 4.996, -14.183], [3.106, 7.454, -13.147], [-0.0, 7.454, -13.147], [-0.0, 0.798, -12.999], [3.106, 0.798, -12.999], [3.106, 5.486, -12.896], [0.001, 5.486, -12.896], [3.106, 2.728, -12.988], [-0.0, 2.728, -12.988], [-0.0, 8.076, -11.314], [3.106, 8.076, -11.314], [3.106, 9.977, -11.266], [-0.0, 9.977, -11.266], [3.106, 4.99, -11.11], [0.0, 4.99, -11.11], [-0.0, 3.113, -11.139], [3.106, 3.113, -11.139], [1.553, 0.593, -10.339], [4.659, 0.593, -10.339], [4.659, 7.502, -10.373], [1.553, 7.502, -10.373], [4.659, 5.61, -10.268], [1.553, 5.61, -10.268], [1.553, 2.486, -10.29], [4.659, 2.486, -10.29], [4.659, 8.07, -8.558], [1.553, 8.07, -8.558], [1.553, 9.961, -8.537], [4.659, 9.961, -8.537], [1.553, 4.997, -8.49], [4.659, 4.997, -8.49], [1.553, 3.092, -8.504], [4.659, 3.092, -8.504], [3.106, 0.602, -7.633], [6.212, 0.602, -7.633], [3.106, 7.483, -7.643], [0.0, 7.483, -7.643], [0.0, 5.584, -7.606], [3.106, 5.584, -7.606], [6.212, 2.5, -7.613], [3.106, 2.5, -7.613], [3.106, 0.014, -5.834], [3.106, 8.063, -5.84], [3.106, 4.99, -5.82], [3.106, 3.09, -5.824], [6.212, 0.014, -5.834], [6.212, 8.063, -5.84], [6.212, 4.99, -5.82], [6.212, 3.09, -5.824], [1.553, 7.475, -4.931], [1.553, 5.576, -4.931], [1.553, 2.501, -4.931], [1.553, 0.602, -4.931], [4.659, 7.475, -4.931], [4.659, 5.576, -4.931], [4.659, 2.501, -4.931], [4.659, 0.602, -4.931], [4.659, 0.014, -3.138], [4.659, 8.062, -3.138], [4.659, 4.988, -3.138], [4.659, 3.089, -3.138], [1.553, 0.014, -3.138], [1.553, 8.062, -3.138], [1.553, 4.988, -3.138], [1.553, 3.089, -3.138], [3.106, 7.475, -2.242], [3.106, 5.576, -2.242], [3.106, 2.501, -2.242], [3.106, 0.602, -2.242], [6.212, 7.475, -2.242], [6.212, 5.576, -2.242], [6.212, 2.501, -2.242], [6.212, 0.602, -2.242], [6.212, 0.014, -0.448], [6.212, 8.062, -0.448], [6.212, 4.988, -0.448], [6.212, 3.089, -0.448], [3.106, 0.014, -0.448], [3.106, 8.062, -0.448], [3.106, 4.988, -0.448], [3.106, 3.089, -0.448], [4.659, 7.475, 0.448], [4.659, 5.576, 0.448], [4.659, 2.501, 0.448], [4.659, 0.602, 0.448], [1.553, 7.475, 0.448], [1.553, 5.576, 0.448], [1.553, 2.501, 0.448], [1.553, 0.602, 0.448], [1.553, 0.014, 2.242], [1.553, 8.062, 2.242], [1.553, 4.988, 2.242], [1.553, 3.089, 2.242], [4.659, 0.014, 2.242], [4.659, 8.062, 2.242], [4.659, 4.988, 2.242], [4.659, 3.089, 2.242], [6.212, 7.475, 3.138], [6.212, 5.576, 3.138], [6.212, 2.501, 3.138], [6.212, 0.602, 3.138], [3.106, 7.475, 3.138], [3.106, 5.576, 3.138], [3.106, 2.501, 3.138], [3.106, 0.602, 3.138], [3.106, 0.014, 4.931], [3.106, 8.062, 4.931], [3.106, 4.988, 4.931], [3.106, 3.089, 4.931], [6.212, 0.014, 4.931], [6.212, 8.062, 4.931], [6.212, 4.988, 4.931], [6.212, 3.089, 4.931], [1.553, 7.472, 5.829], [1.553, 5.574, 5.839], [1.553, 2.502, 5.828], [1.553, 0.603, 5.822], [4.659, 7.472, 5.829], [4.659, 5.574, 5.839], [4.659, 2.502, 5.828], [4.659, 0.603, 5.822], [4.659, 9.958, 7.607], [1.553, 9.958, 7.607], [1.553, 4.986, 7.638], [4.659, 4.986, 7.638], [1.553, 8.057, 7.625], [4.659, 8.057, 7.625], [1.553, 3.09, 7.623], [4.659, 3.09, 7.624], [3.106, 0.602, 8.495], [6.212, 0.602, 8.495], [0.0, 7.464, 8.521], [3.106, 7.464, 8.521], [3.106, 2.503, 8.516], [0.0, 2.503, 8.516], [6.212, 5.569, 8.55], [3.106, 5.569, 8.55], [3.106, 9.95, 10.274], [0.0, 9.95, 10.274], [0.0, 8.056, 10.316], [3.106, 8.056, 10.316], [0.0, 4.986, 10.36], [3.106, 4.986, 10.36], [0.0, 3.095, 10.316], [3.106, 3.095, 10.316], [1.553, 0.602, 11.137], [4.659, 0.602, 11.137], [1.553, 7.471, 11.213], [4.659, 7.471, 11.213], [1.553, 2.503, 11.202], [4.659, 2.503, 11.202], [1.553, 5.583, 11.264], [4.659, 5.583, 11.264], [1.553, 10.004, 12.944], [4.659, 10.004, 12.944], [1.553, 8.049, 13.01], [4.659, 8.05, 13.009], [1.553, 3.035, 13.024], [4.659, 3.035, 13.024], [1.553, 5.2, 13.389], [4.659, 5.2, 13.389], [3.106, 2.211, 14.164], [6.212, 2.211, 14.164], [3.106, 8.022, 14.412], [0.0, 8.022, 14.412], [1.554, 0.246, 15.953], [4.66, 0.246, 15.953], [1.554, 6.226, 16.167], [4.66, 6.226, 16.167], [4.66, 3.394, 16.381], [1.554, 3.394, 16.381], [0.001, 8.276, 18.023], [0.001, 4.982, 18.373], [0.001, 1.615, 18.151], [3.107, 8.276, 18.023], [3.107, 4.982, 18.373], [3.107, 1.615, 18.151], [4.66, 9.884, 20.257], [4.66, 6.755, 20.316], [4.66, 3.222, 20.375], [1.554, 9.884, 20.257], [1.554, 6.755, 20.316], [1.554, 3.222, 20.375], [3.107, 1.596, 22.36], [3.107, 8.197, 22.422], [3.107, 5.041, 22.218], [0.001, 1.596, 22.36], [0.002, 8.197, 22.422], [0.001, 5.041, 22.218], [4.661, 9.885, 24.302], [4.66, 6.546, 24.458], [4.66, 3.36, 24.299], [1.555, 9.885, 24.302], [1.554, 6.546, 24.458], [1.554, 3.36, 24.299], [3.108, 1.571, 26.407], [3.107, 8.381, 26.535], [3.107, 4.829, 26.546], [0.002, 1.571, 26.407], [0.001, 8.381, 26.535], [0.002, 4.829, 26.546]]}}, {"contact_face": "(101)", "contact_strains_percent": [1.7, -0.3], "area_angstrom2": 61.8, "formula": "Ag12Al75N75Zr30", "electron_barrier_eV": 2.13, "hole_barrier_eV": 3.48, "interface_energy_J_per_m2": 1.72, "rough_electron_barriers_at_the_semiconductors_upper_and_lower_faces_from_the_field_in_its_middle_eV": [1.88, 2.38], "k_mesh": [4, 4, 1], "largest_force_eV_per_angstrom": 0.081, "relaxation_settled": true, "thickest_mixed_layer_angstrom": 1.9, "contact_atoms": 42, "contact_atoms_over_3.6_angstrom_from_the_semiconductors": 22, "structure_from_the_learned_potential": {"lattice_angstrom": [[6.212, 4.974, 0.0], [-6.212, 4.974, 0.0], [1.183, -1.927, 40.48]], "species": ["Zr", "Zr", "Zr", "Ag", "Ag", "Ag", "Zr", "Zr", "Zr", "Zr", "Zr", "Zr", "N", "N", "N", "Al", "Al", "Al", "N", "Al", "Al", "Al", "Al", "N", "N", "N", "N", "N", "N", "N", "Al", "Al", "Al", "Al", "Al", "Al", "Al", "Al", "N", "N", "N", "N", "N", "N", "N", "N", "Al", "Al", "Al", "Al", "Al", "N", "Al", "N", "Al", "N", "Al", "N", "Al", "N", "Al", "N", "Al", "N", "Al", "N", "Al", "N", "Al", "N", "Al", "N", "Al", "N", "Al", "N", "Al", "N", "Al", "N", "Al", "N", "Al", "N", "Al", "N", "Al", "N", "Al", "N", "Al", "N", "Al", "N", "Al", "N", "Al", "N", "Al", "N", "Al", "N", "Al", "N", "Al", "N", "Al", "N", "Al", "N", "Al", "N", "Al", "N", "Al", "N", "Al", "N", "Al", "N", "Al", "N", "Al", "N", "Al", "N", "Al", "N", "Al", "N", "Al", "Al", "Al", "Al", "N", "N", "N", "N", "N", "Al", "Al", "N", "N", "Al", "Al", "N", "Al", "Al", "Al", "N", "N", "N", "Al", "N", "Al", "N", "Al", "Al", "N", "N", "N", "Zr", "Zr", "Zr", "Zr", "Zr", "Al", "Zr", "Ag", "Ag", "Ag", "Zr", "Zr", "Zr", "Zr", "Zr", "Zr", "Ag", "Ag", "Ag", "Zr", "Zr", "Zr", "Zr", "Zr", "Zr", "Ag", "Ag", "Ag", "Zr", "Zr", "Zr"], "cartesian_positions_angstrom": [[-0.39, 4.585, -17.247], [-0.44, 1.034, -17.267], [-0.253, 7.729, -16.722], [-2.82, 6.314, -16.386], [3.427, 4.217, -16.289], [-2.669, 2.885, -15.99], [0.938, 2.806, -15.452], [1.535, 5.79, -14.571], [-4.574, 4.785, -14.467], [-1.394, 5.046, -14.236], [4.858, 5.681, -14.223], [3.066, 2.688, -13.336], [0.058, 9.718, -13.111], [-3.095, 5.584, -13.064], [3.102, 5.608, -13.052], [0.002, 7.732, -13.027], [3.073, 7.567, -12.987], [0.066, 3.055, -12.934], [3.096, 3.12, -11.255], [3.098, 5.029, -11.235], [-3.112, 5.0, -11.245], [0.012, 9.871, -11.2], [-0.014, 5.044, -11.193], [-3.109, 3.103, -11.188], [-0.009, 7.987, -11.122], [0.019, 3.133, -11.098], [4.675, 5.573, -10.362], [-4.668, 5.573, -10.354], [-1.583, 5.581, -10.327], [1.561, 5.578, -10.325], [-1.549, 2.499, -10.297], [-1.578, 7.463, -10.293], [1.564, 2.495, -10.29], [1.56, 7.46, -10.276], [4.657, 4.985, -8.519], [-4.658, 4.984, -8.515], [-1.559, 4.975, -8.507], [1.554, 4.974, -8.507], [-1.566, 8.063, -8.526], [-1.558, 3.079, -8.52], [1.563, 3.078, -8.518], [1.557, 8.064, -8.514], [-0.001, 0.598, -7.639], [3.106, 5.573, -7.634], [-0.002, 5.573, -7.636], [-3.108, 5.572, -7.63], [-0.004, 7.474, -7.618], [-0.0, 2.496, -7.616], [3.105, 7.471, -7.608], [-3.104, 7.47, -7.605], [0.0, 4.988, -5.824], [0.0, 3.088, -5.837], [-3.106, 4.986, -5.821], [-3.105, 3.088, -5.832], [3.107, 4.987, -5.822], [3.106, 3.089, -5.831], [-0.0, 0.013, -5.825], [-0.001, 8.061, -5.838], [-1.553, 2.501, -4.931], [4.659, 5.576, -4.931], [1.553, 7.475, -4.931], [1.553, 5.576, -4.931], [1.553, 2.501, -4.931], [-4.659, 5.576, -4.931], [-1.553, 7.475, -4.931], [-1.553, 5.576, -4.931], [1.553, 4.988, -3.138], [1.553, 3.089, -3.138], [-1.553, 4.988, -3.138], [-1.553, 3.089, -3.138], [4.659, 4.988, -3.138], [-1.553, 8.062, -3.138], [-4.659, 4.988, -3.138], [1.553, 8.062, -3.138], [0.0, 2.501, -2.242], [0.0, 0.602, -2.242], [-3.106, 2.501, -2.242], [3.106, 5.576, -2.242], [3.106, 2.501, -2.242], [-3.106, 5.576, -2.242], [0.0, 7.475, -2.242], [0.0, 5.576, -2.242], [3.106, 4.988, -0.448], [3.106, 3.089, -0.448], [0.0, 4.988, -0.448], [0.0, 3.089, -0.448], [0.0, 0.014, -0.448], [0.0, 8.062, -0.448], [-3.106, 4.988, -0.448], [-3.106, 3.089, -0.448], [1.553, 2.501, 0.448], [-4.659, 5.576, 0.448], [-1.553, 2.501, 0.448], [4.659, 5.576, 0.448], [-1.553, 7.475, 0.448], [-1.553, 5.576, 0.448], [1.553, 7.475, 0.448], [1.553, 5.576, 0.448], [4.659, 4.988, 2.242], [-1.553, 8.062, 2.242], [1.553, 4.988, 2.242], [1.553, 3.089, 2.242], [-4.659, 4.988, 2.242], [1.553, 8.062, 2.242], [-1.553, 4.988, 2.242], [-1.553, 3.089, 2.242], [3.106, 2.501, 3.138], [-3.106, 5.576, 3.138], [0.0, 2.501, 3.138], [0.0, 0.602, 3.138], [0.0, 7.475, 3.138], [0.0, 5.576, 3.138], [-3.106, 2.501, 3.138], [3.106, 5.576, 3.138], [0.0, 0.014, 4.931], [0.0, 8.062, 4.931], [3.106, 4.988, 4.931], [3.106, 3.089, 4.931], [-3.106, 4.988, 4.931], [-3.106, 3.089, 4.931], [0.0, 4.988, 4.931], [0.0, 3.089, 4.931], [-1.552, 7.476, 5.82], [-1.554, 5.579, 5.84], [1.555, 2.502, 5.812], [-4.658, 5.576, 5.84], [1.552, 7.474, 5.819], [1.555, 5.578, 5.846], [-1.554, 2.499, 5.812], [4.655, 5.574, 5.845], [-4.652, 4.976, 7.604], [-1.556, 4.986, 7.606], [4.648, 4.975, 7.614], [1.564, 4.988, 7.617], [1.559, 3.092, 7.624], [-1.554, 3.088, 7.624], [-1.552, 8.055, 7.645], [1.554, 8.054, 7.645], [0.0, 0.602, 8.501], [0.008, 2.488, 8.474], [3.115, 7.455, 8.501], [0.0, 5.581, 8.529], [-3.11, 5.572, 8.538], [-3.115, 7.469, 8.512], [0.0, 7.481, 8.527], [3.11, 5.562, 8.57], [-0.005, 4.913, 10.245], [-0.003, 0.074, 10.256], [-3.098, 4.97, 10.296], [-0.005, 3.03, 10.288], [-3.086, 3.074, 10.317], [3.116, 3.084, 10.327], [3.107, 4.98, 10.362], [0.003, 8.112, 10.384], [-1.581, 7.431, 11.25], [-1.524, 5.508, 11.251], [1.603, 7.468, 11.25], [-1.546, 2.486, 11.241], [1.506, 5.532, 11.286], [4.66, 5.548, 11.326], [-4.656, 5.446, 11.343], [1.564, 2.564, 11.697], [-0.058, 9.275, 12.896], [-0.043, 5.749, 12.982], [-3.017, 4.652, 13.276], [3.536, 5.813, 13.528], [-0.635, 3.021, 13.663], [-2.516, 7.617, 14.112], [1.327, 7.45, 14.854], [1.037, 1.176, 14.893], [1.347, 4.172, 14.97], [-1.224, 5.689, 15.922], [5.057, 4.251, 16.042], [-1.357, 2.539, 16.207], [2.626, 2.523, 17.105], [2.493, 5.812, 17.05], [-3.823, 4.24, 16.907], [0.131, 7.388, 18.069], [0.232, 0.95, 18.109], [0.245, 4.201, 18.11], [-2.179, 2.558, 19.189], [-2.153, 5.764, 19.094], [4.16, 4.197, 19.227], [1.636, 2.6, 20.135], [1.648, 5.815, 20.289], [-4.678, 4.104, 20.09], [-0.663, 7.319, 21.34], [-0.615, 0.941, 21.243], [-0.662, 4.283, 21.313], [-2.973, 2.52, 22.336], [-3.134, 5.827, 22.058], [3.316, 4.205, 22.383]]}, "structure_relaxed_in_r2scan": {"lattice_angstrom": [[6.212, 4.974, 0.0], [-6.212, 4.974, 0.0], [1.303, -1.979, 40.423]], "species": ["Zr", "Zr", "Zr", "Ag", "Ag", "Ag", "Zr", "Zr", "Zr", "Zr", "Zr", "Zr", "N", "N", "N", "Al", "Al", "Al", "N", "Al", "Al", "Al", "Al", "N", "N", "N", "N", "N", "N", "N", "Al", "Al", "Al", "Al", "Al", "Al", "Al", "Al", "N", "N", "N", "N", "N", "N", "N", "N", "Al", "Al", "Al", "Al", "Al", "N", "Al", "N", "Al", "N", "Al", "N", "Al", "N", "Al", "N", "Al", "N", "Al", "N", "Al", "N", "Al", "N", "Al", "N", "Al", "N", "Al", "N", "Al", "N", "Al", "N", "Al", "N", "Al", "N", "Al", "N", "Al", "N", "Al", "N", "Al", "N", "Al", "N", "Al", "N", "Al", "N", "Al", "N", "Al", "N", "Al", "N", "Al", "N", "Al", "N", "Al", "N", "Al", "N", "Al", "N", "Al", "N", "Al", "N", "Al", "N", "Al", "N", "Al", "N", "Al", "N", "Al", "N", "Al", "N", "Al", "Al", "Al", "Al", "N", "N", "N", "N", "N", "Al", "Al", "N", "N", "Al", "Al", "N", "Al", "Al", "Al", "N", "N", "N", "Al", "N", "Al", "N", "Al", "Al", "N", "N", "N", "Zr", "Zr", "Zr", "Zr", "Zr", "Al", "Zr", "Ag", "Ag", "Ag", "Zr", "Zr", "Zr", "Zr", "Zr", "Zr", "Ag", "Ag", "Ag", "Zr", "Zr", "Zr", "Zr", "Zr", "Zr", "Ag", "Ag", "Ag", "Zr", "Zr", "Zr"], "cartesian_positions_angstrom": [[-0.46, 4.578, -17.229], [-0.542, 1.094, -17.309], [-0.239, 7.762, -16.79], [-2.714, 6.314, -16.336], [3.499, 4.24, -16.246], [-2.863, 2.888, -15.95], [0.989, 2.786, -15.48], [1.471, 5.7, -14.523], [-4.573, 4.909, -14.418], [-1.427, 4.875, -14.168], [4.857, 5.884, -14.178], [3.177, 2.719, -13.406], [-0.02, 9.726, -13.123], [-3.07, 5.633, -13.029], [3.089, 5.638, -13.034], [0.051, 7.744, -13.022], [2.966, 7.594, -12.959], [0.222, 3.06, -12.935], [3.104, 3.128, -11.258], [3.097, 5.021, -11.245], [-3.103, 5.021, -11.232], [0.001, 9.878, -11.21], [-0.008, 5.054, -11.212], [-3.12, 3.127, -11.159], [0.0, 8.0, -11.109], [0.03, 3.135, -11.094], [4.67, 5.582, -10.353], [-4.67, 5.584, -10.346], [-1.574, 5.59, -10.306], [1.566, 5.585, -10.313], [-1.546, 2.509, -10.316], [-1.578, 7.474, -10.311], [1.582, 2.504, -10.307], [1.56, 7.466, -10.269], [4.658, 4.993, -8.536], [-4.659, 4.992, -8.53], [-1.555, 4.981, -8.518], [1.557, 4.979, -8.52], [-1.564, 8.069, -8.517], [-1.554, 3.084, -8.514], [1.568, 3.083, -8.51], [1.556, 8.07, -8.493], [-0.001, 0.602, -7.633], [3.108, 5.578, -7.628], [0.001, 5.574, -7.628], [-3.107, 5.576, -7.625], [-0.005, 7.477, -7.623], [0.003, 2.5, -7.626], [3.109, 7.476, -7.613], [-3.102, 7.474, -7.611], [0.0, 4.988, -5.831], [0.001, 3.088, -5.83], [-3.107, 4.987, -5.829], [-3.105, 3.089, -5.822], [3.107, 4.988, -5.831], [3.107, 3.09, -5.822], [-0.001, 0.015, -5.834], [-0.002, 8.062, -5.828], [-1.553, 2.501, -4.931], [4.659, 5.576, -4.931], [1.553, 7.475, -4.931], [1.553, 5.576, -4.931], [1.553, 2.501, -4.931], [-4.659, 5.576, -4.931], [-1.553, 7.475, -4.931], [-1.553, 5.576, -4.931], [1.553, 4.988, -3.138], [1.553, 3.089, -3.138], [-1.553, 4.988, -3.138], [-1.553, 3.089, -3.138], [4.659, 4.988, -3.138], [-1.553, 8.062, -3.138], [-4.659, 4.988, -3.138], [1.553, 8.062, -3.138], [0.0, 2.501, -2.242], [0.0, 0.602, -2.242], [-3.106, 2.501, -2.242], [3.106, 5.576, -2.242], [3.106, 2.501, -2.242], [-3.106, 5.576, -2.242], [0.0, 7.475, -2.242], [0.0, 5.576, -2.242], [3.106, 4.988, -0.448], [3.106, 3.089, -0.448], [0.0, 4.988, -0.448], [0.0, 3.089, -0.448], [0.0, 0.014, -0.448], [0.0, 8.062, -0.448], [-3.106, 4.988, -0.448], [-3.106, 3.089, -0.448], [1.553, 2.501, 0.448], [-4.659, 5.576, 0.448], [-1.553, 2.501, 0.448], [4.659, 5.576, 0.448], [-1.553, 7.475, 0.448], [-1.553, 5.576, 0.448], [1.553, 7.475, 0.448], [1.553, 5.576, 0.448], [4.659, 4.988, 2.242], [-1.553, 8.062, 2.242], [1.553, 4.988, 2.242], [1.553, 3.089, 2.242], [-4.659, 4.988, 2.242], [1.553, 8.062, 2.242], [-1.553, 4.988, 2.242], [-1.553, 3.089, 2.242], [3.106, 2.501, 3.138], [-3.106, 5.576, 3.138], [0.0, 2.501, 3.138], [0.0, 0.602, 3.138], [0.0, 7.475, 3.138], [0.0, 5.576, 3.138], [-3.106, 2.501, 3.138], [3.106, 5.576, 3.138], [0.0, 0.014, 4.931], [0.0, 8.062, 4.931], [3.106, 4.988, 4.931], [3.106, 3.089, 4.931], [-3.106, 4.988, 4.931], [-3.106, 3.089, 4.931], [0.0, 4.988, 4.931], [0.0, 3.089, 4.931], [-1.553, 7.477, 5.836], [-1.556, 5.579, 5.83], [1.555, 2.504, 5.824], [-4.658, 5.575, 5.829], [1.55, 7.475, 5.832], [1.556, 5.578, 5.834], [-1.555, 2.5, 5.823], [4.656, 5.572, 5.837], [-4.658, 4.979, 7.611], [-1.566, 4.994, 7.616], [4.642, 4.978, 7.627], [1.56, 4.996, 7.625], [1.552, 3.099, 7.615], [-1.56, 3.094, 7.615], [-1.562, 8.057, 7.644], [1.546, 8.057, 7.64], [-0.001, 0.608, 8.485], [0.003, 2.494, 8.49], [3.11, 7.461, 8.518], [-0.007, 5.588, 8.502], [-3.123, 5.581, 8.528], [-3.13, 7.482, 8.542], [-0.01, 7.493, 8.562], [3.107, 5.566, 8.561], [-0.01, 4.901, 10.227], [-0.003, 0.107, 10.263], [-3.122, 4.982, 10.306], [-0.013, 3.025, 10.273], [-3.097, 3.083, 10.306], [3.088, 3.097, 10.328], [3.104, 4.987, 10.392], [-0.016, 8.141, 10.381], [-1.626, 7.449, 11.268], [-1.527, 5.515, 11.188], [1.594, 7.47, 11.253], [-1.546, 2.509, 11.24], [1.477, 5.548, 11.228], [4.672, 5.574, 11.305], [-4.664, 5.454, 11.362], [1.563, 2.602, 11.79], [-0.048, 9.255, 12.868], [-0.082, 5.759, 12.93], [-3.082, 4.784, 13.282], [3.659, 5.858, 13.621], [-0.719, 3.144, 13.676], [-2.455, 7.671, 14.132], [1.396, 7.38, 14.783], [0.948, 1.274, 14.804], [1.366, 4.2, 14.893], [-1.146, 5.69, 15.94], [5.175, 4.234, 16.087], [-1.346, 2.519, 16.234], [2.645, 2.523, 17.033], [2.562, 5.747, 17.022], [-3.786, 4.255, 16.79], [0.244, 7.296, 18.118], [0.334, 1.004, 18.086], [0.287, 4.165, 18.144], [-2.167, 2.523, 19.149], [-2.129, 5.742, 19.031], [4.23, 4.157, 19.192], [1.722, 2.561, 20.122], [1.746, 5.778, 20.284], [-4.621, 4.113, 20.038], [-0.602, 7.264, 21.236], [-0.609, 0.964, 21.172], [-0.616, 4.23, 21.222], [-2.924, 2.544, 22.352], [-3.016, 5.794, 22.049], [3.388, 4.126, 22.38]]}}, {"contact_face": "(101)", "contact_strains_percent": [6.7, -4.9], "area_angstrom2": 61.8, "formula": "Ag13Al66N67Zr29", "electron_barrier_eV": 2.44, "hole_barrier_eV": 3.17, "interface_energy_J_per_m2": 1.57, "k_mesh": [4, 4, 1], "largest_force_eV_per_angstrom": 0.066, "relaxation_settled": true, "thickest_mixed_layer_angstrom": 0.0, "contact_atoms": 42, "contact_atoms_over_3.6_angstrom_from_the_semiconductors": 25, "structure_from_the_learned_potential": {"lattice_angstrom": [[-6.212, 0.0, 0.0], [-3.106, -9.947, 0.0], [-0.942, -1.944, 37.52]], "species": ["Zr", "Zr", "Zr", "Ag", "Ag", "Ag", "Zr", "Zr", "Zr", "Zr", "Zr", "N", "N", "N", "Al", "Al", "N", "Al", "Al", "N", "Al", "Al", "Al", "N", "N", "N", "N", "N", "N", "N", "Al", "Al", "Al", "Al", "Al", "N", "Al", "N", "Al", "N", "Al", "N", "Al", "N", "Al", "N", "Al", "N", "Al", "N", "Al", "N", "Al", "N", "Al", "N", "Al", "N", "Al", "N", "Al", "N", "Al", "N", "Al", "N", "Al", "N", "Al", "N", "Al", "N", "Al", "N", "Al", "N", "Al", "N", "Al", "N", "Al", "N", "Al", "N", "Al", "N", "Al", "N", "Al", "N", "Al", "N", "Al", "N", "Al", "N", "Al", "N", "Al", "N", "Al", "N", "Al", "N", "Al", "N", "Al", "N", "Al", "N", "Al", "N", "Al", "N", "Al", "Al", "Al", "N", "Al", "N", "N", "N", "Al", "Al", "N", "Al", "N", "N", "N", "Al", "N", "N", "Al", "Al", "Al", "N", "Al", "N", "N", "N", "Al", "N", "Al", "Al", "Zr", "Ag", "Zr", "Zr", "Zr", "Ag", "Ag", "Zr", "Zr", "Ag", "Zr", "Zr", "Zr", "Zr", "Zr", "Zr", "Ag", "Ag", "Ag", "Zr", "Zr", "Zr", "Zr", "Zr", "Zr", "Ag", "Ag", "Ag", "Zr", "Zr", "Zr"], "cartesian_positions_angstrom": [[-4.927, -0.795, -14.265], [-6.059, -4.217, -14.272], [-7.314, -7.551, -13.931], [-3.38, -2.964, -13.239], [-4.626, -6.904, -13.148], [-0.731, -1.993, -12.532], [-6.093, -9.879, -11.753], [-3.014, -9.139, -11.8], [-3.129, -5.199, -11.516], [-6.272, -5.066, -11.441], [-4.788, -2.197, -10.595], [-4.642, -9.26, -10.376], [-7.7, -9.498, -10.363], [-4.669, -4.313, -10.336], [-1.804, -2.51, -10.332], [-7.575, -7.489, -10.289], [-1.66, -4.426, -10.267], [-4.752, -7.385, -10.287], [-1.542, 0.023, -8.588], [-1.559, -1.882, -8.561], [-4.664, -4.932, -8.51], [-4.645, 0.039, -8.503], [-7.781, -4.995, -8.478], [-4.678, -1.86, -8.513], [-7.748, -6.895, -8.501], [-4.648, -6.828, -8.496], [-3.11, -9.349, -7.653], [-6.187, -9.346, -7.644], [-6.225, -4.369, -7.627], [-3.115, -4.364, -7.616], [-3.104, -7.459, -7.618], [-3.113, -2.469, -7.619], [-6.233, -2.475, -7.617], [-6.19, -7.452, -7.595], [-3.109, -4.963, -5.809], [-3.104, -6.862, -5.841], [-6.211, -4.96, -5.811], [-6.21, -6.856, -5.83], [-3.109, -9.932, -5.826], [-6.217, -1.884, -5.844], [-6.206, -9.932, -5.821], [-3.105, -1.883, -5.845], [-4.659, -7.446, -4.931], [-4.659, -9.345, -4.931], [-7.765, -7.446, -4.931], [-7.765, -9.345, -4.931], [-1.553, -2.472, -4.931], [-1.553, -4.371, -4.931], [-4.659, -2.472, -4.931], [-4.659, -4.371, -4.931], [-1.553, -4.959, -3.138], [-7.765, -6.858, -3.138], [-4.659, -4.959, -3.138], [-4.659, -6.858, -3.138], [-7.765, -9.932, -3.138], [-4.659, -1.885, -3.138], [-4.659, -9.932, -3.138], [-1.553, -1.885, -3.138], [-3.106, -7.446, -2.242], [-3.106, -9.345, -2.242], [-6.212, -7.446, -2.242], [-6.212, -9.345, -2.242], [-6.212, -2.472, -2.242], [-6.212, -4.371, -2.242], [-3.106, -2.472, -2.242], [-3.106, -4.371, -2.242], [-6.212, -4.959, -0.448], [-6.212, -6.858, -0.448], [-3.106, -4.959, -0.448], [-3.106, -6.858, -0.448], [-6.212, -9.932, -0.448], [-3.106, -1.885, -0.448], [-3.106, -9.932, -0.448], [-6.212, -1.885, -0.448], [-7.765, -7.446, 0.448], [-7.765, -9.345, 0.448], [-4.659, -7.446, 0.448], [-4.659, -9.345, 0.448], [-4.659, -2.472, 0.448], [-4.659, -4.371, 0.448], [-1.553, -2.472, 0.448], [-1.553, -4.371, 0.448], [-4.659, -4.959, 2.242], [-4.659, -6.858, 2.242], [-1.553, -4.959, 2.242], [-7.765, -6.858, 2.242], [-4.659, -9.932, 2.242], [-1.553, -1.885, 2.242], [-7.765, -9.932, 2.242], [-4.659, -1.885, 2.242], [-6.212, -7.446, 3.138], [-6.212, -9.345, 3.138], [-3.106, -7.446, 3.138], [-3.106, -9.345, 3.138], [-3.106, -2.472, 3.138], [-3.106, -4.371, 3.138], [-6.212, -2.472, 3.138], [-6.212, -4.371, 3.138], [-3.106, -4.959, 4.931], [-3.106, -6.858, 4.931], [-6.212, -4.959, 4.931], [-6.212, -6.858, 4.931], [-3.106, -9.932, 4.931], [-6.212, -1.885, 4.931], [-6.212, -9.932, 4.931], [-3.106, -1.885, 4.931], [-4.66, -7.449, 5.8], [-4.659, -9.346, 5.842], [-7.766, -7.447, 5.812], [-7.764, -9.345, 5.846], [-1.552, -2.472, 5.822], [-1.554, -4.371, 5.841], [-4.657, -2.47, 5.824], [-4.66, -4.367, 5.843], [-7.766, -4.96, 7.618], [-4.663, -4.957, 7.618], [-1.549, 0.006, 7.622], [-4.669, -6.855, 7.591], [-4.652, 0.008, 7.627], [-7.774, -6.86, 7.624], [-1.544, -1.885, 7.635], [-4.648, -1.887, 7.642], [-6.208, -7.462, 8.463], [-3.133, -7.456, 8.462], [-3.098, -4.358, 8.535], [-6.204, -2.472, 8.515], [-6.223, -4.365, 8.54], [-3.102, -9.348, 8.546], [-6.205, -9.356, 8.555], [-3.09, -2.465, 8.524], [-6.17, -6.842, 10.246], [-3.237, -6.824, 10.247], [-3.127, -4.923, 10.31], [-6.222, -4.928, 10.322], [-6.201, 0.007, 10.327], [-6.18, -1.881, 10.326], [-3.074, 0.008, 10.349], [-3.066, -1.886, 10.357], [-4.668, -4.335, 11.178], [-7.751, -9.42, 11.276], [-4.697, -7.442, 11.255], [-4.629, -9.344, 11.271], [-4.633, -2.426, 11.294], [-1.498, -2.292, 11.341], [-7.82, -7.295, 11.392], [-1.596, -4.608, 12.482], [-4.578, -4.715, 13.229], [-7.731, -9.808, 13.384], [-4.592, -9.478, 13.466], [-6.056, -7.076, 13.591], [-6.055, -2.27, 13.737], [-2.744, -2.272, 14.108], [-2.688, -7.06, 14.498], [-7.103, -4.538, 15.157], [-6.481, -9.958, 16.137], [-4.49, -3.268, 16.196], [-5.445, -6.808, 16.248], [-2.652, -5.718, 17.184], [-3.496, -9.064, 16.853], [-1.531, -2.325, 17.025], [-7.342, -7.958, 18.282], [-5.136, -1.203, 18.267], [-6.18, -4.685, 18.192], [-4.567, -6.98, 19.262], [-2.401, -0.238, 19.136], [-3.482, -3.533, 19.203], [-1.767, -5.919, 20.328], [-2.809, -9.2, 20.348], [-0.656, -2.6, 20.193], [-6.345, -8.346, 21.358], [-4.247, -1.396, 21.206], [-5.196, -4.869, 21.252], [-3.758, -7.155, 22.507], [-1.635, -0.624, 22.376], [-2.634, -3.678, 22.304]]}, "structure_relaxed_in_r2scan": {"lattice_angstrom": [[-6.212, 0.0, 0.0], [-3.106, -9.947, 0.0], [-0.861, -2.061, 37.509]], "species": ["Zr", "Zr", "Zr", "Ag", "Ag", "Ag", "Zr", "Zr", "Zr", "Zr", "Zr", "N", "N", "N", "Al", "Al", "N", "Al", "Al", "N", "Al", "Al", "Al", "N", "N", "N", "N", "N", "N", "N", "Al", "Al", "Al", "Al", "Al", "N", "Al", "N", "Al", "N", "Al", "N", "Al", "N", "Al", "N", "Al", "N", "Al", "N", "Al", "N", "Al", "N", "Al", "N", "Al", "N", "Al", "N", "Al", "N", "Al", "N", "Al", "N", "Al", "N", "Al", "N", "Al", "N", "Al", "N", "Al", "N", "Al", "N", "Al", "N", "Al", "N", "Al", "N", "Al", "N", "Al", "N", "Al", "N", "Al", "N", "Al", "N", "Al", "N", "Al", "N", "Al", "N", "Al", "N", "Al", "N", "Al", "N", "Al", "N", "Al", "N", "Al", "N", "Al", "N", "Al", "Al", "Al", "N", "Al", "N", "N", "N", "Al", "Al", "N", "Al", "N", "N", "N", "Al", "N", "N", "Al", "Al", "Al", "N", "Al", "N", "N", "N", "Al", "N", "Al", "Al", "Zr", "Ag", "Zr", "Zr", "Zr", "Ag", "Ag", "Zr", "Zr", "Ag", "Zr", "Zr", "Zr", "Zr", "Zr", "Zr", "Ag", "Ag", "Ag", "Zr", "Zr", "Zr", "Zr", "Zr", "Zr", "Ag", "Ag", "Ag", "Zr", "Zr", "Zr"], "cartesian_positions_angstrom": [[-4.952, -0.652, -14.288], [-6.157, -4.244, -14.32], [-7.411, -7.454, -13.806], [-3.452, -2.9, -13.182], [-4.656, -6.996, -13.024], [-0.705, -2.025, -12.562], [-6.102, -9.892, -11.81], [-3.039, -9.213, -11.781], [-3.098, -5.19, -11.528], [-6.224, -5.026, -11.438], [-4.742, -2.183, -10.617], [-4.68, -9.243, -10.353], [-7.714, -9.462, -10.354], [-4.627, -4.286, -10.312], [-1.711, -2.493, -10.343], [-7.619, -7.453, -10.329], [-1.63, -4.424, -10.254], [-4.74, -7.358, -10.304], [-1.554, 0.021, -8.595], [-1.56, -1.881, -8.54], [-4.657, -4.926, -8.515], [-4.646, 0.036, -8.519], [-7.772, -4.992, -8.484], [-4.672, -1.856, -8.503], [-7.75, -6.891, -8.499], [-4.655, -6.821, -8.483], [-3.114, -9.348, -7.643], [-6.192, -9.343, -7.63], [-6.218, -4.364, -7.616], [-3.107, -4.362, -7.607], [-3.108, -7.459, -7.629], [-3.111, -2.464, -7.63], [-6.227, -2.469, -7.632], [-6.194, -7.453, -7.605], [-3.108, -4.962, -5.824], [-3.104, -6.861, -5.83], [-6.21, -4.957, -5.826], [-6.211, -6.856, -5.818], [-3.109, -9.934, -5.842], [-6.215, -1.886, -5.832], [-6.207, -9.935, -5.836], [-3.105, -1.885, -5.83], [-4.659, -7.446, -4.931], [-4.659, -9.345, -4.931], [-7.765, -7.446, -4.931], [-7.765, -9.345, -4.931], [-1.553, -2.472, -4.931], [-1.553, -4.371, -4.931], [-4.659, -2.472, -4.931], [-4.659, -4.371, -4.931], [-1.553, -4.959, -3.138], [-7.765, -6.858, -3.138], [-4.659, -4.959, -3.138], [-4.659, -6.858, -3.138], [-7.765, -9.932, -3.138], [-4.659, -1.885, -3.138], [-4.659, -9.932, -3.138], [-1.553, -1.885, -3.138], [-3.106, -7.446, -2.242], [-3.106, -9.345, -2.242], [-6.212, -7.446, -2.242], [-6.212, -9.345, -2.242], [-6.212, -2.472, -2.242], [-6.212, -4.371, -2.242], [-3.106, -2.472, -2.242], [-3.106, -4.371, -2.242], [-6.212, -4.959, -0.448], [-6.212, -6.858, -0.448], [-3.106, -4.959, -0.448], [-3.106, -6.858, -0.448], [-6.212, -9.932, -0.448], [-3.106, -1.885, -0.448], [-3.106, -9.932, -0.448], [-6.212, -1.885, -0.448], [-7.765, -7.446, 0.448], [-7.765, -9.345, 0.448], [-4.659, -7.446, 0.448], [-4.659, -9.345, 0.448], [-4.659, -2.472, 0.448], [-4.659, -4.371, 0.448], [-1.553, -2.472, 0.448], [-1.553, -4.371, 0.448], [-4.659, -4.959, 2.242], [-4.659, -6.858, 2.242], [-1.553, -4.959, 2.242], [-7.765, -6.858, 2.242], [-4.659, -9.932, 2.242], [-1.553, -1.885, 2.242], [-7.765, -9.932, 2.242], [-4.659, -1.885, 2.242], [-6.212, -7.446, 3.138], [-6.212, -9.345, 3.138], [-3.106, -7.446, 3.138], [-3.106, -9.345, 3.138], [-3.106, -2.472, 3.138], [-3.106, -4.371, 3.138], [-6.212, -2.472, 3.138], [-6.212, -4.371, 3.138], [-3.106, -4.959, 4.931], [-3.106, -6.858, 4.931], [-6.212, -4.959, 4.931], [-6.212, -6.858, 4.931], [-3.106, -9.932, 4.931], [-6.212, -1.885, 4.931], [-6.212, -9.932, 4.931], [-3.106, -1.885, 4.931], [-4.661, -7.447, 5.813], [-4.659, -9.345, 5.83], [-7.765, -7.444, 5.827], [-7.764, -9.344, 5.834], [-1.551, -2.471, 5.834], [-1.553, -4.37, 5.832], [-4.66, -2.468, 5.838], [-4.66, -4.366, 5.833], [-7.769, -4.95, 7.632], [-4.666, -4.948, 7.632], [-1.553, 0.014, 7.629], [-4.669, -6.846, 7.584], [-4.658, 0.015, 7.635], [-7.77, -6.851, 7.619], [-1.546, -1.878, 7.624], [-4.662, -1.881, 7.635], [-6.202, -7.449, 8.491], [-3.132, -7.447, 8.473], [-3.106, -4.35, 8.527], [-6.216, -2.459, 8.554], [-6.224, -4.357, 8.536], [-3.107, -9.338, 8.53], [-6.21, -9.339, 8.531], [-3.096, -2.454, 8.53], [-6.148, -6.834, 10.257], [-3.238, -6.801, 10.22], [-3.147, -4.902, 10.327], [-6.229, -4.932, 10.34], [-6.212, 0.03, 10.338], [-6.211, -1.858, 10.346], [-3.09, 0.037, 10.347], [-3.077, -1.852, 10.301], [-4.688, -4.287, 11.179], [-7.762, -9.378, 11.254], [-4.674, -7.413, 11.3], [-4.643, -9.318, 11.243], [-4.621, -2.371, 11.299], [-1.553, -2.2, 11.402], [-7.841, -7.247, 11.405], [-1.652, -4.592, 12.477], [-4.621, -4.669, 13.257], [-7.755, -9.762, 13.377], [-4.583, -9.528, 13.437], [-6.108, -7.064, 13.671], [-6.021, -2.198, 13.961], [-2.761, -2.267, 14.102], [-2.752, -6.99, 14.437], [-7.092, -4.601, 15.148], [-6.456, -9.982, 16.145], [-4.34, -3.321, 16.208], [-5.37, -6.879, 16.308], [-2.593, -5.787, 17.239], [-3.442, -9.089, 16.773], [-1.405, -2.337, 16.956], [-7.357, -8.028, 18.42], [-5.152, -1.18, 18.323], [-6.124, -4.752, 18.19], [-4.518, -7.077, 19.286], [-2.304, -0.303, 19.071], [-3.441, -3.553, 19.169], [-1.773, -5.93, 20.367], [-2.809, -9.275, 20.492], [-0.646, -2.681, 20.23], [-6.306, -8.422, 21.268], [-4.155, -1.466, 21.125], [-5.132, -4.948, 21.202], [-3.82, -7.231, 22.573], [-1.7, -0.697, 22.428], [-2.653, -3.748, 22.345]]}}], "notes_on_the_results": {"notes": ["in 1 of its 3 cells the two crystals have mixed, so the interface isn't abrupt: the barrier there is that of the mixed layer found, and not of the contact's own crystal and face, and the interface energy includes the heat of that reaction, as far as this thin cell and short search let it go", "the search could add or remove atoms at the chemical potentials given, as if from a reservoir, and the interface energy includes what that gained; had the two crystals been their only source, with pure elements left over, the same cells would give 1.67 J/m², or less if those elements reacted in turn"]}, "run_times": ["structure search with the learned potential PET-MAD, 3 runs (175 to 212 atoms): 536 to 758 s each on 16 vCPUs (AMD EPYC, Intel Xeon).", "r²SCAN relaxation in our DFT code, 3 runs (175 to 212 atoms): 187 to 345 s each on 16 vCPUs (AMD EPYC).", "r²SCAN single point in our DFT code (212 atoms): 981 s on 16 vCPUs (AMD EPYC).", "r²SCAN single point in our DFT code, 2 runs (175 to 192 atoms): 143 to 162 s each on 16 vCPUs (AMD EPYC)."]}